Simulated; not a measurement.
{"formula": "Ca2FeN2", "space_group": "Pnma", "property": "electric field gradients and quadrupole couplings", "method": {"name": "r²SCAN", "program": "dft", "known_error": "In our tests on 74 crystals, none a known magnet or with a U, 83 quadrupole couplings lay typically 10% from the measured ones, but small ones can be far off, and in four salts with nearly degenerate d orbitals Fe's Mössbauer splittings were mostly 1.6 to 3 times too large."}, "notes": ["The gradients are for atoms at rest. Vzz is the tensor's principal value of largest size. A coupling is the size of eQVzz/h, for the isotope's tabulated quadrupole moment Q (Stone, IAEA, INDC(NDS)-0833, 2021). A site's number counts its element's sites in the structure's order.", "The gradients are those of the magnetic state, whose order, uneven filling of the orbitals or slight distortion can give a site a gradient or an asymmetry that the structure's symmetry forbids. Where it makes a site's atoms differ, the largest is given. An NQR line leaves out the hyperfine field of that order, which would split it.", "The remaining notes are on the crystal's structure and ground state.", "r²SCAN can choose the wrong magnetic order, or give one to a crystal that really has none."], "caution": "The crystal's structure or ground state is in some doubt; see the notes after the results.", "structure": {"cell": {"a": 6.488, "b": 4.857, "c": 10.064}, "sites": [["Ca", "4c", 0.0574, 0.25, 0.1879], ["Ca", "4c", 0.1502, 0.25, 0.5629], ["Fe", "4c", 0.2188, 0.25, 0.8505], ["N", "4c", 0.3016, 0.25, 0.0248], ["N", "4c", 0.4503, 0.25, 0.7302]], "relaxed_in": "r²SCAN", "starting_structure": "a calculated one from the Alexandria database"}, "values": {"sites": {"Ca1": {"Vzz_1e21_V_per_m2": 6.92, "asymmetry": 0.59, "isotope": "43Ca", "quadrupole_coupling_size_MHz": 6.82, "highest_NQR_line_MHz": 1.41}, "Ca2": {"Vzz_1e21_V_per_m2": 2.99, "asymmetry": 0.12, "isotope": "43Ca", "quadrupole_coupling_size_MHz": 2.95, "highest_NQR_line_MHz": 0.631}, "Fe": {"Vzz_1e21_V_per_m2": 12.1, "asymmetry": 0.52}, "N1": {"Vzz_1e21_V_per_m2": -3.09, "asymmetry": 0.09, "Vzz_axis": "at 70° to its shortest bond (to Fe)", "isotope": "14N", "quadrupole_coupling_size_MHz": 1.53, "highest_NQR_line_MHz": 1.18}, "N2": {"Vzz_1e21_V_per_m2": -1.54, "asymmetry": 0.65, "Vzz_axis": "at 71° to its shortest bond (to Fe)", "isotope": "14N", "quadrupole_coupling_size_MHz": 0.763, "highest_NQR_line_MHz": 0.697}}}, "ground_state": {"method": "r²SCAN", "program": "dft", "energy_above_hull_meV_per_atom": 88, "magnetic_order": "antiferromagnetic"}, "notes_on_the_results": {"notes": ["By Löwdin's projections, N1's p orbital along the axis of Vzz holds 1.51 electrons, and the two across it 1.42 each on average; N2's p orbital along the axis of Vzz holds 1.50 electrons, and the two across it 1.44 each on average. These counts move charge from anions to cations, so they compare only between sites with like neighbours, and to about 0.03 electron. In our tests an imbalance of under 0.2 electron followed the gradient poorly.", "The remaining notes are on the crystal's structure and ground state.", "The crystal lies 88 meV per atom above another structure of this formula, one from the Materials Project in space group C2/m.", "Without a U, the gap in r²SCAN of a compound with moments on an open d shell can be several times too narrow."]}, "run_times": {"this_property": ["r²SCAN single point with electric field gradients (40 atoms, 72 k-points, spin-polarised): 48 s on 16 vCPUs (AMD EPYC).", "r²SCAN single point (40 atoms, 72 k-points, spin-polarised): 61 s on 16 vCPUs (AMD EPYC).", "Together these used 29 vCPU-minutes."]}}